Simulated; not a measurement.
{"guest": "P", "face": "Ir(111)", "about": "P on the face and between the atoms under it. That bears on whether it gathers at the face of a growing film of Ir, or is buried in it. The face was cut from the crystal with a = 3.86 Å.", "coverage": "1 P atom in the cell, or 1.7 on each nm²", "method": "Plane-wave PAW DFT in VASP 6.6.1, with its usual datasets at 450 eV. rev-vdW-DF2 made the structures, from the proposals of the learned potential PET-MAD. RPBE, BEEF-vdW and r²SCAN+rVV10 are single points on those, with all lengths scaled to each one's own lattice. The face is an ideal one, in a small cell with no other defect, and energies are electronic unless they say otherwise. The slab is Ir54, 11.1 Å thick with its lowest 18 atoms held, in a cell of 0.58 nm² by 24.6 Å. Its k-mesh is 3×3 for structures and 4×4 shifted for energies, which are extrapolated from a Gaussian smearing of 0.2 eV, and have a dipole correction. The slab's runs have no spin, and each state was tested for a magnet from one start in rev-vdW-DF2. Against rev-vdW-DF2's, lengths are +0.7% in RPBE, +0.6% in BEEF-vdW, -0.4% in r²SCAN+rVV10. A depth is measured from the surface that a ball of radius 4 Å traces as it rolls over the film's nuclei. An atom is on the face where that is negative, shallow down to 2.15 Å, and deep from there to 4.3 Å.", "search": "PET-MAD relaxed 43 starts of the atom, on the face and under it, and found 6 minima that leave the other atoms on their sites. DFT relaxed the lowest few of each zone, and also started in up to three shallow holes where PET-MAD has no minimum. A zone's state is the lowest that ended there. Any structure in which whole planes of the film had slid was set aside, even if lower, since these values are for the unfaulted film. PET-MAD then tried 96 bands between near minima, and 48 pushes of the atom. A top is the highest saddle that DFT converged on the lowest route that was found between two states, and was followed down on both sides. A route may begin at any site on the face whose depth is less than −0.8 Å, since moves along the face are taken to be easier. A lower state or route may exist, and a hop this near the face needn't have the bulk's barrier. Last, as a test, each buried state with a film atom over 0.6 Å off its clean site was shaken at random, by about 0.08 Å an atom, and relaxed again. One such shake can miss an unstable state.", "known_errors": ["Our check against measurements, mostly quoted ones, had only lone atoms in pure metals, with no halogen and only two on a lattice site. It added the interstitials' zero-point energies. For the deepest H's energy against the enthalpy of solution in the bulk, in 14 cases (H), rev-vdW-DF2 was off by a mean 0.11 eV (24% of their mean size), and by 21% in the changes between them, which met our mark. The first figure is 42% in RPBE, 52% in BEEF-vdW and 23% in r²SCAN+rVV10. For the face's state against the deepest, beside the enthalpy of segregation, in 15 cases (C, S, Si and H), rev-vdW-DF2 was off by a mean 0.29 eV (23% of their mean size), and by 56% in the changes between them, which missed our mark. The first figure is 25% in RPBE, 25% in BEEF-vdW and 30% in r²SCAN+rVV10. Those on a lattice site were off by 0.70 eV (50%) and 0.75 eV (79%), against measurements that we had marked beforehand as weak.", "For the barriers against measured ones, most of which are of diffusion in the bulk and were set beside the inner hop's, in 15 cases (C, H, N and O), rev-vdW-DF2 was off by a mean 0.24 eV (18% of their mean size), and by 34% in the changes between them, which missed our mark. The first figure is 17% in RPBE, 19% in BEEF-vdW and 19% in r²SCAN+rVV10.", "In random samples, the differences between a case's states and tops moved by a mean 0.01 eV (1% of their mean size) and at most 0.10 eV, in 174 cases, with two more k-points each way in rev-vdW-DF2. Lone atoms' formation energies then moved by a mean 0.01 eV (1% of their mean size) and at most 0.14 eV, in 171 cases. The Bader charges' grid wasn't tested.", "Our DFT code, a second code with its own datasets, differed on the energies between states and tops by a mean 0.02 eV (1% of their mean size) and at most 0.14 eV, in 122 cases, and in r²SCAN+rVV10 by a mean 0.02 eV (1% of their mean size) and at most 0.15 eV, in 122 cases. It didn't repeat the formation energies.", "On lattice sites, a larger slab moved those differences in rev-vdW-DF2 by a mean 0.11 eV (13% of their mean size) and at most 0.53 eV, in 18 cases, and the formation energies by a mean 0.09 eV (5% of their mean size) and at most 0.59 eV, in 20 cases.", "Between the atoms, a larger slab moved those differences in rev-vdW-DF2 by a mean 0.08 eV (4% of their mean size) and at most 0.37 eV, in 9 cases, and the formation energies by a mean 0.05 eV (4% of their mean size) and at most 0.20 eV, in 9 cases.", "With three times the starts, on the same potential, 1 of 119 states and 1 of 15 tops were new or over 0.05 eV lower."], "states": {"on the face": {"formation_energy_eV": {"from": "PH3 less 3/2 H2, in the gas", "rev-vdW-DF2": -2.39, "RPBE": -1.93, "BEEF-vdW": -2.18, "r²SCAN+rVV10": -2.41, "range": "0.48 eV, 22% of their mean size", "signs": "agree"}, "in_rev-vdW-DF2": {"depth_Å": -1.97, "height_over_the_clean_face's_outermost_atoms_Å": 1.69, "nearest_neighbours_Å": {"Ir": [2.31, 2.31, 2.31]}, "bader_charge_e": 0.28, "largest_move_of_a_film_atom_Å": 0.11, "strain_energy_of_the_film_without_its_guests_on_the_structures_mesh_eV": 0.2, "wavenumbers_cm-1": "231 234 375", "it_and_its_neighbours_Å": "P 0.00 0.00 1.69; Ir 0.00 1.66 0.08; Ir -1.43 -0.83 0.07; Ir 1.43 -0.83 0.08"}}, "shallow": "No minimum was found that leaves the other atoms on their sites. DFT's starts there ended 3 with one of the film's atoms moved by over 1.5 Å. The lowest structure at that depth, with one of the film's atoms moved by over 1.5 Å, lies +2.42 eV from the state on the face, in rev-vdW-DF2 on the structures' mesh.", "deep": {"formation_energy_eV": {"from": "PH3 less 3/2 H2, in the gas", "rev-vdW-DF2": 2.54, "RPBE": 2.71, "BEEF-vdW": 2.33, "r²SCAN+rVV10": 2.68, "range": "0.38 eV, 15% of their mean size", "signs": "agree"}, "energy_over_that_on_the_face_eV": {"rev-vdW-DF2": 4.93, "RPBE": 4.63, "BEEF-vdW": 4.52, "r²SCAN+rVV10": 5.09, "range": "0.57 eV, 12% of their mean size", "signs": "agree"}, "in_rev-vdW-DF2": {"depth_Å": 2.82, "height_over_the_clean_face's_outermost_atoms_Å": -2.67, "nearest_neighbours_Å": {"Ir": [2.19, 2.27, 2.27, 2.33, 2.33]}, "bader_charge_e": 0.44, "largest_move_of_a_film_atom_Å": 1.45, "strain_energy_of_the_film_without_its_guests_on_the_structures_mesh_eV": 4.28, "wavenumbers_cm-1": "300 321 499", "it_and_its_neighbours_Å": "P 0.00 0.00 -2.67; Ir 0.00 -1.28 -0.90; Ir -1.42 0.15 -4.44; Ir 1.42 0.15 -4.44; Ir -1.40 1.78 -2.09; Ir 1.40 1.78 -2.09"}}}, "barriers": {"rates": "By transition-state theory for one atom, at kT/h over the highest in free energy of the top and the two states, with no tunnelling or count of equivalent paths. Only that atom vibrates, harmonically and as in rev-vdW-DF2, with modes under 50 cm⁻¹ raised to that. At a top it has the two modes across its own motion.", "°C": [200, 300, 400], "from the face to the deep state": {"route": "PET-MAD's route has 7 saddles, of which DFT tried the highest 4. DFT tried the tops of 3 routes.", "inward": {"barrier_eV": {"rev-vdW-DF2": 5.62, "RPBE": 4.88, "BEEF-vdW": 5.06, "r²SCAN+rVV10": 5.57, "range": "0.74 eV, 14% of their mean size"}, "rev-vdW-DF2_zero_point_change_to_the_top_eV": 0.0, "rev-vdW-DF2_prefactor_at_300_°C_per_s": "3.8e+12", "log10_rate_constant_per_s": {"rev-vdW-DF2": [-47.2, -36.8, -29.4], "RPBE": [-39.4, -30.3, -23.9], "BEEF-vdW": [-41.3, -31.9, -25.3], "r²SCAN+rVV10": [-46.7, -36.3, -29.1], "range": [7.8, 6.5, 5.5]}}, "outward": {"no_single_barrier_or_rate": "On PET-MAD the route passes a minimum 0.5 eV under this state, at a depth of 1.1 Å, from which it has to climb 0.7 eV. If it is that deep, it would hold the atom, and the top's height wouldn't give the time that this way takes.", "top_over_this_state_eV": {"rev-vdW-DF2": 0.68, "RPBE": 0.25, "BEEF-vdW": 0.54, "r²SCAN+rVV10": 0.48, "range": "0.43 eV, 88% of their mean size"}}, "top_in_rev-vdW-DF2": {"depth_Å": -0.33, "height_over_the_clean_face's_outermost_atoms_Å": 0.43, "nearest_neighbours_Å": {"Ir": [2.15, 2.24, 2.27, 2.52]}, "bader_charge_e": 0.33, "largest_move_of_a_film_atom_Å": 4.64, "strain_energy_of_the_film_without_its_guests_on_the_structures_mesh_eV": 6.96, "wavenumbers_cm-1": "290 515", "it_and_its_neighbours_Å": "P 0.00 0.00 0.43; Ir -1.54 -0.92 1.62; Ir 0.89 2.00 -0.04; Ir 2.15 -0.52 -0.07; Ir -1.81 1.70 0.01"}, "minima_on_its_two_sides_in_rev-vdW-DF2": {"outer": {"is": "with one of the film's atoms moved by over 1.5 Å", "depth_Å": -1.26, "eV_against_the_top_on_the_structures_mesh": -0.22}, "inner": {"is": "with one of the film's atoms moved by over 1.5 Å", "depth_Å": 0.86, "eV_against_the_top_on_the_structures_mesh": -0.88}}}}, "doubts": ["Some of these results are doubtful; see the notes after them."], "notes_on_the_results": {"doubts": ["The deep state has one of the film's atoms 1.5 Å off its site, so its energy includes that rearrangement.", "The top before the deep state has a minimum on its inner side that lies 0.08 eV under that side's state, so the barrier from there is that much higher."]}, "run_times": ["rev-vdW-DF2 single points on a crystal at several volumes in VASP (1 atoms): 359 s on 16 vCPUs (AMD EPYC).", "RPBE single points on a crystal at several volumes in VASP (1 atoms): 35 s on 16 vCPUs (AMD EPYC).", "BEEF-vdW single points on a crystal at several volumes in VASP (1 atoms): 226 s on 16 vCPUs (Intel Xeon).", "r²SCAN+rVV10 single points on a crystal at several volumes in VASP (1 atoms): 80 s on 16 vCPUs (AMD EPYC).", "a search with the learned potential PET-MAD, 5 runs (54 to 55 atoms): 25 to 6,998 s each on 16 vCPUs (AMD EPYC).", "rev-vdW-DF2 relaxation of a slab in VASP, with the learned potential PET-MAD choosing the steps, 10 runs (54 to 55 atoms): 475 to 2,102 s each on 16 vCPUs (AMD EPYC, Intel Xeon).", "rev-vdW-DF2 single point on a slab in VASP, with Bader's charges by critic2, 5 runs (54 to 55 atoms): 440 to 711 s each on 16 vCPUs (AMD EPYC).", "RPBE, BEEF-vdW and r²SCAN+rVV10 single points on a slab in VASP, 4 runs (54 to 55 atoms): 1,886 to 5,551 s each on 16 vCPUs (AMD EPYC, Intel Xeon).", "rev-vdW-DF2 test for spin in VASP (54 atoms): 1,408 s on 16 vCPUs (AMD EPYC).", "rev-vdW-DF2 test for spin, force constants of a guest, and single point without it in VASP, 3 runs (55 atoms): 2,514 to 10,583 s each on 16 vCPUs (AMD EPYC).", "rev-vdW-DF2 search for a saddle in VASP, with the learned potential PET-MAD choosing the steps, 6 runs (55 atoms): 1,559 to 2,597 s each on 16 vCPUs (AMD EPYC, Intel Xeon).", "rev-vdW-DF2 relaxations from a saddle's two sides in VASP, with the learned potential PET-MAD choosing the steps (55 atoms): 2,712 s on 16 vCPUs (AMD EPYC).", "rev-vdW-DF2 relaxation of a molecule, and its single points in four functionals, in VASP, 2 runs (2 to 4 atoms): 132 to 197 s each on 16 vCPUs (AMD EPYC)."]}